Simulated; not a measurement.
{"formula": "Sm5Ru19P12", "space_group": "P-62m", "property": "relaxed structure and formation energy", "method": {"name": "r²SCAN", "program": "our DFT code", "known_error": "On compounds of trivalent lanthanides with 4f in the core in our tests, it missed measured volumes by 1.5% and five formation enthalpies by 0.1 eV per atom on average. Its competing phases and elements may have used any of our builds. Put on one zero, their energies agreed within 0.13 meV per atom in nine of ten, but about one magnetic run in fifty ended in another state."}, "notes": ["A learned potential took the relaxation's first steps, and DFT finished it. No distortion of lower symmetry was looked for, except any that an order of spins or orbitals brings, so the crystal may be unstable against one.", "The hull is built from a list of measured and predicted phases of these elements, in the same method. Most of those were relaxed by a learned potential and then loosely by DFT, which in a few left the potential's cell as it was.", "The states at the Fermi level are averaged over about 0.1 eV.", "A label such as Sm1 counts that element's sites, in the structure's order.", "Our list of phases has no other structure of this formula, so none was compared.", "Sm is calculated as trivalent, with its 4f electrons held in the core, so their moment and levels are left out. Its PAW file is pslibrary's, regenerated with an added f projector that was set by agreement with VASP.", "Holding 4f in the core leaves false steps in formation energy from one lanthanide to the next. The energy above the hull mostly cancels these steps. A frozen 4f shell overstates the lanthanides' contraction."], "structure": {"cell": {"a": 12.504, "c": 3.985}, "sites": [["Sm", "2c", "1/3", "2/3", 0], ["Sm", "3g", 0.1841, 0, 0.5], ["Ru", "1a", 0, 0, 0], ["Ru", "3f", 0.555, 0, 0], ["Ru", "3g", 0.7159, 0, 0.5], ["Ru", "6j", 0.1849, 0.8068, 0], ["Ru", "6k", 0.1247, 0.492, 0.5], ["P", "3f", 0.3746, 0, 0], ["P", "3f", 0.8134, 0, 0], ["P", "6k", 0.1715, 0.6952, 0.5]], "relaxed_in": "r²SCAN", "before_relaxation": {"source": "a calculated one from the Materials Project", "space_group": "P-62m", "cell": {"a": 12.59, "c": 4.011}, "sites": [["Sm", "2c", "1/3", "2/3", 0], ["Sm", "3g", 0.1841, 0, 0.5], ["Ru", "1a", 0, 0, 0], ["Ru", "3f", 0.5548, 0, 0], ["Ru", "3g", 0.7159, 0, 0.5], ["Ru", "6j", 0.1847, 0.8069, 0], ["Ru", "6k", 0.1251, 0.4912, 0.5], ["P", "3f", 0.3742, 0, 0], ["P", "3f", 0.8136, 0, 0], ["P", "6k", 0.1704, 0.6939, 0.5]]}}, "values": {"formation_energy_eV_per_atom": -0.929, "energy_above_hull_meV_per_atom": 0, "band_gap_eV": 0.0, "states_at_fermi_level_per_eV_per_atom": 0.44, "unenhanced_sommerfeld_coefficient_mJ_per_K2_per_mol_of_atoms": 1.03, "density_g_per_cm3": 9.37, "volume_Å3_per_atom": 14.99, "magnetic_order_without_4f_moments": "none", "dimensions_of_bonding": 3, "is_polar": false, "nearest_neighbours_Å": {"Ru–P": 2.26, "Sm–P": 2.99, "Sm–Ru": 3.04}, "neighbours": {"Sm1": "6 P at 2.99 Å and 9 Ru (3 at 3.13 and 6 at 3.14 Å) [SmP₆ trigonal prism; 3 more P at 3.94 Å]", "Sm2": "10 Ru at 3.04 to 3.35 Å and 6 P (4 at 3.06 and 2 at 3.11 Å) [SmP₆ trigonal prism; 2 more P at 3.73 Å]", "Ru1": "3 P at 2.33 Å and 6 Sm at 3.04 Å [RuP₃ trigonal plane]", "Ru2": "5 P (1 at 2.26 and 4 at 2.81 Å) and 8 Ru (2 at 2.82, 2 at 2.83 and 4 at 2.87 Å) [1 more P at 3.23 Å]", "Ru3": "4 P (2 at 2.28 and 2 at 2.34 Å), 6 Ru (4 at 2.82 and 2 at 2.83 Å) and 2 Sm at 3.12 Å [RuP₄ tetrahedron, angles 108 to 117°]", "Ru4": "4 P (1 at 2.35 and 3 at 2.39 Å), 5 Ru at 2.82 Å and 3 Sm (1 at 3.13 and 2 at 3.14 Å) [RuP₄ tetrahedron, angles 104 to 117°]", "Ru5": "4 P (1 at 2.30, 1 at 2.36 and 2 at 2.50 Å), 5 Ru (1 at 2.70, 2 at 2.82 and 2 at 2.87 Å) and 3 Sm (2 at 3.14 and 1 at 3.35 Å) [RuP₄ tetrahedron, angles 105 to 113°]", "P1": "7 Ru (1 at 2.26, 2 at 2.39 and 4 at 2.50 Å) and 2 Sm at 3.11 Å", "P2": "5 Ru (1 at 2.33, 2 at 2.34 and 2 at 2.35 Å) and 4 Sm at 3.06 Å", "P3": "7 Ru (5 at 2.28 to 2.39 and 2 at 2.81 Å) and 2 Sm at 2.99 Å"}, "shortest_distances_of_other_pairs_Å": {"Sm–Sm": 3.99}, "lowest_mixture_of_other_formulas": [{"formula": "SmRu2P2", "space_group": "I4/mmm", "share_of_atoms": 0.509, "formation_energy_eV_per_atom": -1.136, "structure_is_from": "the Materials Project"}, {"formula": "Sm2Ru12P7", "space_group": "P-6", "share_of_atoms": 0.389, "formation_energy_eV_per_atom": -0.821, "structure_is_by_analogy": true}, {"formula": "Ru", "share_of_atoms": 0.102}], "energy_above_that_mixture_meV_per_atom": -31}, "notes_on_the_results": {"notes": ["Through its 6 P, Sm1 shares faces with 2 Sm, edges with 12 Ru, and corners with 18 Ru. Through its 6 P, Sm2 shares faces with 2 Sm, edges with 2 Sm and 10 Ru, and corners with 4 Sm (Sm–P–Sm 134°) and 14 Ru. Through its 3 to 5 P, each Ru shares edges with 2 to 6 Sm and 0 to 10 Ru, and corners with 0 to 8 Sm and 8 to 14 Ru (Ru–P–Ru 105 to 148°).", "The formation energy is relative to rhombohedral Sm, hcp Ru and black P (measured enthalpies usually start from red P or else from white P, which lies higher).", "The relaxed crystal is itself among the listed phases, one from the Materials Project, and the Materials Project or the COD lists a sample in its space group.", "No lower state came from starting with parallel or opposed spins."]}, "run_times": {"relaxation_and_ground_state": ["The learned potential PET-OMat, first guess at the structure, which DFT may not use (36 atoms): 16 s on 4 vCPUs (AMD EPYC).", "Our DFT code, r²SCAN single point, 2 runs (36 atoms): 48 s (81 k-points, light settings) and 86 s (24 k-points, spin-polarised) on 4 vCPUs (AMD EPYC).", "Our DFT code, r²SCAN single point, 14 runs: from 20 s (36 atoms, 81 k-points, spin-polarised, light settings) to 4.5 min (72 atoms, 72 k-points, spin-polarised, light settings) on 16 vCPUs, summing to 21 min.", "Our DFT code, r²SCAN relaxation (36 atoms, 90 k-points, 5 steps): 45 s on 16 vCPUs (Intel Xeon).", "Our DFT code, r²SCAN single point with band energies (36 atoms, 160 k-points, bands at 76 k-points): 79 s on 16 vCPUs (Intel Xeon).", "Together these used 6.3 vCPU-hours."]}}